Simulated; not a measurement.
{"formula": "Y3NiZn", "space_group": "Fmmm", "property": "optical response and colour of a metal", "method": {"name": "r²SCAN", "program": "dft", "known_error": "In our tests on 21 metals, its reflectance near 633 nm missed the measured one by 4 percentage points in the median, but by 19 to 28 in copper, TiN and AuAl₂, and in an earlier test by 38 in VN."}, "notes": ["The spectrum is that of independent particles, without local fields or spin–orbit coupling. The free electrons' damping isn't calculated, but taken as 0.1 eV. The transitions between bands are smeared by 0.1 eV, and their lifetimes, which would smooth peaks and dips, are left out.", "A reflectance is a flat surface's at normal incidence, and the colour is that of its mirror reflection in daylight. They and ε are means over polarisations. The film is free-standing and has that mean ε, and the sunlight is AM1.5G. The sphere is far smaller than the wavelength, and a value for a range is a mean over photon energy.", "The lowest plasmon is taken as the first energy at which ε₁ rises through zero with an ε₂ under 2, or under 5 if that zero is sharp. The strongest peak of energy loss can lie far higher. Over 8 eV ε₁ often grazes zero, so the plasmon can be many eV wide, and another zero could have counted. Its energy hasn't been tested against measurement."], "caution": "The crystal's structure or ground state is in some doubt; see the notes after the results.", "values": {"unscreened_plasma_energy_of_free_electrons_eV": 2.65, "least_unscreened_plasma_energy_over_polarisations_eV": 2.04, "polarisation_of_plasmon_and_onset": "along a", "lowest_plasmon_eV": 12.68, "interband_onset_eV": null, "reflectance_percent": {"450 nm": 50, "550 nm": 54, "633 nm": 58, "650 nm": 59}, "permittivity_at_633_nm": {"ε1": -5.1, "ε2": 16}, "interband_ε2": {"0.5 eV": 77, "0.75 eV": 48, "1 eV": 37, "1.25 eV": 27, "1.5 eV": 25, "2 eV": 15, "3 eV": 11, "5 eV": 5.9}, "plasmonic_quality_−ε1/ε2_at_633_nm": 0.32, "colour_CIELAB": {"L*": 78, "a*": 2, "b*": 5, "C*": 5}, "sunlight_absorbed_by_an_opaque_piece_percent": 41, "daylight_through_a_10_nm_film_percent": 30, "width_of_hyperbolic_range_eV": 0.0, "absorption_of_a_small_sphere_in_water_um2_per_um3": {"400 to 700 nm": 20, "700 to 1350 nm": 5.2}, "mean_interband_ε2_from_800_to_2500_nm": 40}, "structure": {"cell": {"a": 6.356, "b": 9.136, "c": 15.987}, "sites": [["Y", "8i", 0, 0, 0.2006], ["Y", "16m", 0, 0.1878, 0.3971], ["Ni", "8f", 0.25, 0.25, 0.25], ["Zn", "8g", 0.19, 0, 0]], "relaxed_in": "r²SCAN", "starting_structure": "a calculated one from the Alexandria database"}, "ground_state": {"method": "r²SCAN", "program": "dft", "energy_above_hull_meV_per_atom": 67, "magnetic_order": "none"}, "notes_on_the_results": {"notes": ["The free electrons' plasma energy is 2.65 eV (3.5 along a, 2.1 along b and 2.0 along c). The plasmon is given for light polarised along a, where the crystal conducts best. With the transitions between bands, the lowest plasmon lies at 12.68 eV, where that polarisation's ε₁ rises through zero and ε₂, with the free electrons' part, is 0.50.", "For light polarised along a, the ε₂ of the transitions between bands is already over 1 at 0.3 eV, the lowest energy that is looked at, so no onset is given. A clear window, in which it stays under 1 just above the plasmon, is looked for only where the plasmon lies under 5 eV.", "At 633 nm, by axis, ε is −9.6 + 13i along a, −1.8 + 17i along b and −3.9 + 18i along c. Depending on the polarisation, it reflects 65% along a, 53% along b and 57% along c, a contrast of 12 points.", "The absorption of a small sphere of it in water has no strong, clear peak between 0.5 and 5 eV, but rises to 81 μm² per μm³ by 5 eV. The sphere's plasmon needs ε₁ near −3.5 and a small ε₂.", "From 0.62 eV to 1.44 eV, ε₁ is negative for one polarisation and positive for another, and that is the widest of several such stretches. But to count as hyperbolic it has to be larger in size than ε₂ in both, and no such range is 0.05 eV wide. Within that stretch it comes nearest at 0.84 eV, where ε is −30 + 54i along a, −3.8 + 37i along b and 5.5 + 38i along c.", "The remaining notes are on the crystal's structure and ground state.", "The crystal's relaxation moved far from the starting structure.", "The crystal's relaxation began in space group C2/m with 10 atoms in the primitive cell, and ended within 0.03 Å of the higher symmetry of space group Fmmm."]}, "run_times": {"this_property": ["r²SCAN single point with independent-particle optics (10 atoms, 297 k-points, 170 bands, k·p interpolation between the k-points): 47 s on 16 vCPUs (AMD EPYC)."]}}